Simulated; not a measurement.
{"formula": "CaBi3S6", "space_group": "P2_1/m", "property": "plasma frequency and Fermi velocity", "method": {"name": "r²SCAN+rVV10", "program": "The DFT code and BoltzTraP2 26.3.1", "known_error": "In our tests on 28 metals, its plasma frequencies missed the measured ones by 13% in the median and were mostly too high, most of all in the magnets Fe and FeSn, at 1.7 and 2.6 times the measured."}, "notes": ["BoltzTraP2 interpolated the bands from 325 irreducible k-points. The sums over the Fermi surface are at 300 K, without spin–orbit coupling. The plasma frequency is Drude's, unscreened. All electrons are taken to have one mean free path λ, which isn't calculated. Correlations that make electrons heavier are left out."], "structure": {"cell": {"a": 11.674, "b": 3.919, "c": 11.632, "beta": 109.45}, "sites": [["Ca", "2e", 0.2012, 0.25, 0.0441], ["Bi", "2e", 0.3343, 0.25, 0.4392], ["Bi", "2e", 0.5969, 0.25, 0.1562], ["Bi", "2e", 0.9756, 0.25, 0.7164], ["S", "2e", 0.1124, 0.25, 0.4616], ["S", "2e", 0.239, 0.25, 0.7932], ["S", "2e", 0.5713, 0.25, 0.3938], ["S", "2e", 0.6015, 0.25, 0.9281], ["S", "2e", 0.7639, 0.25, 0.7527], ["S", "2e", 0.9702, 0.25, 0.1011]], "relaxed_in": "r²SCAN+rVV10", "starting_structure": "a calculated one from the Alexandria database"}, "values": {"plasma_frequency_eV": 1.09, "rms_fermi_velocity_1e5_m_per_s": 1.99, "resistivity_times_mean_free_path_1e-16_ohm_m2": 88.4, "lowest_plasma_frequency_eV": 0.56, "highest_plasma_frequency_eV": 1.56, "resistivity_times_mean_free_path_along_best_axis_1e-16_ohm_m2": 45.4, "resistivity_times_mean_free_path_along_worst_axis_1e-16_ohm_m2": 275}, "ground_state": {"method": "r²SCAN+rVV10", "program": "dft", "energy_above_hull_meV_per_atom": 101, "magnetic_order": "none"}, "notes_on_the_results": {"notes": ["The plasma frequency is 1.56 eV along b, 0.90 at 16° from a and 0.56 at 16° from the normal to the ab plane, with a root mean square of 1.09. On their own k-mesh, these sums have 0.29 states per eV and atom at the Fermi level.", "The resistivity times λ is 45.4 × 10⁻¹⁶ Ω m² along b, 121 at 17° from a and 275 at 17° from the normal to the ab plane, with a harmonic mean of 88.4."]}, "run_times": {"this_property": ["r²SCAN+rVV10 single point with band energies, 5 runs (20 atoms, 90 k-points): from 18 s (bands at 49 k-points) to 49 s (bands at 320 k-points) on 16 vCPUs (AMD EPYC), summing to 3.0 min.", "BoltzTraP2, band interpolation and Boltzmann transport, 3 runs (20 atoms): from 2 s (6 bands, 325 irreducible k-points) to 3 s (6 bands, 125 irreducible k-points) on 4 vCPUs (AMD EPYC), summing to 8 s.", "Together these used 48 vCPU-minutes."]}}